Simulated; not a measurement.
{"conductor": "Ru (hcp)", "boundary": "(10-12)[1-210] symmetric tilt boundary", "disorientation_deg": 85, "guest": "F", "series": ["The resistance that guests add to the (10-12)[1-210] symmetric tilt boundary of Ru (hcp)", "The resistance that F adds to conductors' grain boundaries"], "method": "Landauer transmission at zero bias between two semi-infinite perfect crystals, from plane-wave PAW DFT in our DFT code, in r²SCAN, PBEsol and LAK (the meta-GGA of Lebeda, Aschebrock and Kümmel), all on one structure. The junction's potential comes from a slab of 62 atoms, with about 15 Å or more of each crystal, k-points that span 38 Å or more, a Gaussian smearing of 0.1 eV and no search for lower electronic states. The program then solved that slab again with Fermi–Dirac occupations at 300 K, on k-points that it chose for an error of 1% in the resistance (336 inequivalent ones in r²SCAN, where the table of runs counts the first run's). Each crystal's potential comes from a bulk run of its own. The plane waves fade out smoothly around 570 eV in r²SCAN, 510 eV in PBEsol and 570 eV in LAK. The conductance per area, G, is averaged over the electrons' energies at 300 K, with the atoms at rest, and is summed over 1,132 inequivalent k-points in r²SCAN, which the program refined. With G₁ and G₂ the perfect crystals' ballistic conductances, the specific resistance is 1/G − (1/G₁ + 1/G₂)/2, a formula that takes the arriving electrons' directions to be randomised. 1 fΩ m² is 10⁻¹⁵ Ω m². Those sizes and methods are of the cell with 5.84 guests per nm². The clean boundary has the same cutoffs, in its own repeat.", "structure_found_by": "The clean boundary is flat, ordered and at 0 K. 2,447 trials on interatomic potentials, ranked by the learned potential PET-MAD, proposed its forms. r²SCAN relaxed the best in a periodic bicrystal, whose boundaries are about 13 Å apart, and this is the lowest that ended soundly, or the simplest that ties with it. It was then set between two perfect crystals at r²SCAN's lattice, which were held at the offset of that bicrystal's grains, and r²SCAN relaxed the 19 Å between them again, in a slab with about 7 Å or more of each. At 1.46 guests per nm², a learned potential proposed the guest's sites, r²SCAN relaxed 6 of them, and the lowest sound one was taken. Each denser cell starts from that site in a smaller repeat, with no new search, so it needn't be the lowest form at its coverage, and whether it would form wasn't calculated. Every cell was relaxed as a bicrystal with guests at one of its two boundaries, whose grains could part and slide, and then between perfect crystals as the clean one was. The guests are an ordered array, and not a random one. The dilute guest had no moment over 0.1 μB, so no cell has spin.", "tests": "On 15 ordered grain boundaries in 11 conductors, 25 Å of each crystal in the slab changed the resistance by at most 0.5%. Relaxing a region about 10 Å thicker around each of those boundaries changed its resistance by at most 2%. As a second code, SIESTA with TBtrans repeated 200 of our smaller ordered boundaries in PBEsol, on the same structures and by the same formula. Of those, 95 had a guest, and 183 were drawn at random. It gave no result on 2 more. Our DFT code's whole resistance differed from SIESTA's by a median 1.3%, and by at most 20%. In seven null tests, in which the guest was the host's own atom in a shaken supercell, the resistance came within 1.5% of the clean boundary's, and our margin for a real change is twice that. Without the refined run, what the guests add in the main method moved by a median 0.2% of the clean boundary's resistance, and by at most 3%, in 51 cells of 19 cases. A null test at copper's coherent twin was then 3.6% off, so without that run the margin is 7% at a boundary that reflects under a tenth.", "lab_check": "We found no usable measurement of what a known amount of an impurity adds to a boundary's resistance. On elemental metals' clean boundaries this method missed its lab check, as in earlier studies, since real polycrystals resisted up to several times as much.", "the_dilute_site": {"about": "In r²SCAN, PBEsol and RPBE, on r²SCAN's structures, scaled to each method's lattice, at a fixed length and at 0 K. A negative energy favours the boundary over the guest's lowest site in the bulk. In 20 tests, twice the area moved such an energy by about 0.04 eV on average (3 to 6% of the mean size), and by 0.2 eV at most. The lab check above isn't of these energies.", "sort": "in place of Ru", "distance_from_the_boundary's_plane_A": 0.32, "segregation_energy_eV": {"r²SCAN": -1.14, "PBEsol": -1.17, "RPBE": -1.03}}, "by_coverage": [{"guests_per_nm2": 1.46, "guests'_spacing_along_their_rows_and_between_those_A": [8.3, 8.2], "doubts": ["Some of these results are doubtful; see the notes after them."], "results": {"r²SCAN": {"specific_resistance_fOhm_m2": 0.606, "conductance_per_fOhm_m2": 0.8475, "perfect_crystal's_ballistic_conductance_per_fOhm_m2": 1.74, "percent_of_channels_reflected": 51.4, "program's_estimate_of_the_k_sum's_error_in_the_conductance_percent": 0.9}, "PBEsol": {"specific_resistance_fOhm_m2": 0.606, "conductance_per_fOhm_m2": 0.8458, "perfect_crystal's_ballistic_conductance_per_fOhm_m2": 1.73, "percent_of_channels_reflected": 51.2, "program's_estimate_of_the_k_sum's_error_in_the_conductance_percent": 0.9}, "LAK": {"specific_resistance_fOhm_m2": 0.613, "conductance_per_fOhm_m2": 0.8439, "perfect_crystal's_ballistic_conductance_per_fOhm_m2": 1.75, "percent_of_channels_reflected": 51.7, "program's_estimate_of_the_k_sum's_error_in_the_conductance_percent": 0.9}}, "clean_boundary's_specific_resistance_fOhm_m2": {"r²SCAN": 0.543, "PBEsol": 0.543, "LAK": 0.55}, "added_resistance_fOhm_m2": {"r²SCAN": 0.063, "PBEsol": 0.063, "LAK": 0.063}, "added_as_percent_of_the_clean": {"r²SCAN": 12, "PBEsol": 12, "LAK": 12}, "agreement": "All 3 methods with a value have it raise the resistance, by 12%.", "in_r²SCAN": {"guest's_neighbours_within_1.25_times_its_shortest_bonds_A": {"Ru": [2.14, 2.14, 2.16, 2.59, 2.59]}, "widening_over_the_clean_boundary_A": -0.04, "grains'_slide_from_the_start_A": 0.01, "largest_change_in_a_distance_under_3.5_A_from_the_start_A": 0.05, "guest's_Bader_charge_e": -0.7}, "notes_on_the_results": {"doubts": ["In the transmission's longer slab r²SCAN leaves a force of 0.13 eV/Å on a relaxed atom."]}}, {"guests_per_nm2": 2.92, "guests'_spacing_along_their_rows_and_between_those_A": [5.4, 6.3], "doubts": ["Some of these results are doubtful; see the notes after them."], "results": {"r²SCAN": {"specific_resistance_fOhm_m2": 0.682, "conductance_per_fOhm_m2": 0.7955, "perfect_crystal's_ballistic_conductance_per_fOhm_m2": 1.74, "percent_of_channels_reflected": 54.3, "program's_estimate_of_the_k_sum's_error_in_the_conductance_percent": 0.9}, "PBEsol": {"specific_resistance_fOhm_m2": 0.68, "conductance_per_fOhm_m2": 0.7951, "perfect_crystal's_ballistic_conductance_per_fOhm_m2": 1.73, "percent_of_channels_reflected": 54.1, "program's_estimate_of_the_k_sum's_error_in_the_conductance_percent": 0.9}, "LAK": {"specific_resistance_fOhm_m2": 0.692, "conductance_per_fOhm_m2": 0.7902, "perfect_crystal's_ballistic_conductance_per_fOhm_m2": 1.75, "percent_of_channels_reflected": 54.7, "program's_estimate_of_the_k_sum's_error_in_the_conductance_percent": 0.9}}, "clean_boundary's_specific_resistance_fOhm_m2": {"r²SCAN": 0.543, "PBEsol": 0.543, "LAK": 0.55}, "added_resistance_fOhm_m2": {"r²SCAN": 0.139, "PBEsol": 0.137, "LAK": 0.143}, "added_as_percent_of_the_clean": {"r²SCAN": 26, "PBEsol": 25, "LAK": 26}, "agreement": "All 3 methods with a value have it raise the resistance, by 25% to 26%.", "in_r²SCAN": {"guest's_neighbours_within_1.25_times_its_shortest_bonds_A": {"Ru": [2.09, 2.09, 2.18]}, "widening_over_the_clean_boundary_A": -0.08, "grains'_slide_from_the_start_A": 0.04, "largest_change_in_a_distance_under_3.5_A_from_the_start_A": 0.16, "guest's_Bader_charge_e": -0.69}, "notes_on_the_results": {"doubts": ["In the transmission's longer slab r²SCAN leaves a force of 0.12 eV/Å on a relaxed atom."]}}, {"guests_per_nm2": 5.84, "guests'_spacing_along_their_rows_and_between_those_A": [2.7, 6.3], "doubts": ["Some of these results are doubtful; see the notes after them."], "results": {"r²SCAN": {"specific_resistance_fOhm_m2": 0.709, "conductance_per_fOhm_m2": 0.7796, "perfect_crystal's_ballistic_conductance_per_fOhm_m2": 1.74, "percent_of_channels_reflected": 55.3, "program's_estimate_of_the_k_sum's_error_in_the_conductance_percent": 0.8}, "PBEsol": {"specific_resistance_fOhm_m2": 0.701, "conductance_per_fOhm_m2": 0.7825, "perfect_crystal's_ballistic_conductance_per_fOhm_m2": 1.73, "percent_of_channels_reflected": 54.8, "program's_estimate_of_the_k_sum's_error_in_the_conductance_percent": 0.7}, "LAK": {"specific_resistance_fOhm_m2": 0.724, "conductance_per_fOhm_m2": 0.7713, "perfect_crystal's_ballistic_conductance_per_fOhm_m2": 1.75, "percent_of_channels_reflected": 55.9, "program's_estimate_of_the_k_sum's_error_in_the_conductance_percent": 0.8}}, "clean_boundary's_specific_resistance_fOhm_m2": {"r²SCAN": 0.543, "PBEsol": 0.543, "LAK": 0.55}, "added_resistance_fOhm_m2": {"r²SCAN": 0.165, "PBEsol": 0.158, "LAK": 0.175}, "added_as_percent_of_the_clean": {"r²SCAN": 30, "PBEsol": 29, "LAK": 32}, "agreement": "All 3 methods with a value have it raise the resistance, by 29% to 32%.", "in_r²SCAN": {"guest's_neighbours_within_1.25_times_its_shortest_bonds_A": {"Ru": [2.13, 2.13, 2.17, 2.17]}, "widening_over_the_clean_boundary_A": -0.22, "grains'_slide_from_the_start_A": 0.0, "largest_change_in_a_distance_under_3.5_A_from_the_start_A": 1.51, "guest's_Bader_charge_e": -0.71}, "notes_on_the_results": {"doubts": ["From its start at the searched site the grains slid by 0.0 Å, and neighbours' distances changed by up to 1.5 Å. So the boundary has changed its form, and the added resistance includes that.", "In the transmission's longer slab r²SCAN leaves a force of 0.12 eV/Å on a relaxed atom."]}}], "the_boundary": {"about": "In r²SCAN, for the clean boundary in the periodic bicrystal. A bond joins atoms within 3.24 Å. An atom is disturbed if its neighbours lie, as a root mean square, over a tenth of the shortest bond from their places in either grain.", "lattice_constants_A": [2.704, 2.704, 4.262], "energy_J_m2": 0.97, "excess_volume_A3_per_A2": 0.09, "repeat's_area_A2": 17.1, "the_boundary's_plane_is": "a mirror", "disturbed_atoms_per_nm2": 11.7, "net_bonds_missing_per_nm2": 0.0, "shortest_distances_A": {"bicrystal": {"Ru–Ru": 2.53}, "bulk": {"Ru–Ru": 2.64}}}, "structure_at_5.84_guests_per_nm2": {"guest's_place_among_the_atoms_between_counted_from_0": 12, "repeat_in_the_plane_A": [[2.7041, 0.0, 0.0], [0.0, 6.3328, 0.0]], "lower_crystal": {"fills_the_heights_below_A": 3.193, "vectors_A": [[-2.7041, 0.0, 0.0], [0.0, -6.3328, 0.0], [1.352, 1.732, 1.5762]], "atoms_A": [["Ru", -0.042, 4.487, 6.083], ["Ru", 1.31, 3.63, 8.184]]}, "atoms_between_A": [["Ru", 2.662, 4.767, 3.459], ["Ru", 1.31, 2.765, 4.501], ["Ru", 1.31, 0.179, 5.02], ["Ru", 2.662, 4.489, 6.085], ["Ru", 2.662, 1.9, 6.613], ["Ru", 1.31, 6.225, 7.654], ["Ru", 1.31, 3.617, 8.171], ["Ru", 2.662, 1.627, 9.236], ["Ru", 2.662, 5.384, 9.795], ["Ru", 1.31, 3.46, 10.762], ["Ru", 1.31, 0.629, 11.247], ["Ru", 2.662, 5.025, 12.575], ["F", 1.32, 2.348, 12.576], ["Ru", 1.31, 0.629, 13.905], ["Ru", 1.31, 3.46, 14.39], ["Ru", 2.662, 5.384, 15.357], ["Ru", 2.662, 1.627, 15.916], ["Ru", 1.31, 3.617, 16.981], ["Ru", 1.31, 6.226, 17.498], ["Ru", 2.662, 1.9, 18.539], ["Ru", 2.662, 4.489, 19.067], ["Ru", 1.31, 0.179, 20.132], ["Ru", 1.31, 2.765, 20.651], ["Ru", 2.662, 4.767, 21.693]], "upper_crystal": {"fills_the_heights_above_A": 21.959, "vectors_A": [[2.7041, 0.0, 0.0], [0.0, 6.3328, 0.0], [-1.352, -1.732, 1.5762]], "atoms_A": [["Ru", -0.042, 1.898, 18.544], ["Ru", -1.394, 2.755, 20.646]]}}, "run_times": ["r²SCAN relaxation between two leads, in our DFT code, 2 runs (42 atoms): 48 to 85 s each on 16 vCPUs (AMD EPYC).", "r²SCAN relaxation of a bicrystal and its third vector, in our DFT code, 2 runs (128 atoms): 16 to 22 s each on one H200.", "r²SCAN relaxation between two leads, in our DFT code, 2 runs (84 to 168 atoms): 21 to 37 s each on one H200.", "r²SCAN transmission in our DFT code, 4 runs (62 to 248 atoms): 77 to 6,675 s each on one H200.", "PBEsol transmission in our DFT code, 3 runs (62 to 248 atoms): 147 to 4,311 s each on one H200.", "LAK transmission in our DFT code, 4 runs (62 to 248 atoms): 78 to 7,124 s each on one H200.", "PBEsol transmission in our DFT code (62 atoms): 827 s on 32 vCPUs (AMD EPYC).", "r²SCAN relaxation of a bicrystal and its third vector, in our DFT code, 4 runs (32 to 64 atoms): 30 to 205 s each on 16 vCPUs (AMD EPYC)."]}